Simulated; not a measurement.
{"formula": "Y3Co7Al2", "space_group": "R-3m", "property": "altermagnetism and spin splitting", "method": {"name": "r²SCAN", "program": "dft", "known_error": "Its classing of a given order agreed with a second analysis for all 137 antiferromagnets in our tests, so it is as sure as the calculated order and structure."}, "notes": ["The remaining notes are on the crystal's structure and ground state.", "r²SCAN puts the magnetic metals Cr, Fe and Co too low in energy beside many of their compounds, so one that has been made can seem unstable, most of all where that element is among its competing phases.", "r²SCAN can give a metal moments that are too large, or that the real one lacks, and can choose the wrong order."], "structure": {"cell": {"a": 5.171, "c": 23.564}, "sites": [["Y", "3a", 0, 0, 0], ["Y", "6c", 0, 0, 0.1404], ["Co", "3b", 0, 0, 0.5], ["Co", "18h", 0.1641, 0.8359, 0.4167], ["Al", "6c", 0, 0, 0.3314]], "relaxed_in": "r²SCAN", "starting_structure": "a calculated one from the Alexandria database"}, "values": {"is_altermagnet": false, "largest_spin_moment_within_a_sphere_μB": 1.84}, "ground_state": {"method": "r²SCAN", "program": "dft", "energy_above_hull_meV_per_atom": 37, "magnetic_order": "antiferromagnetic"}, "notes_on_the_results": {"notes": ["In the calculated order, spins are parallel out to 2.62 Å, and opposed in all of the Co2–Co2 pairs at 3.93 Å and in none at 4.19 Å. An element's sites are numbered as they come in the structure. The real crystal's pattern can be another.", "It isn't an altermagnet, since a translation takes one spin's atoms to the other's, which makes the two spins' bands the same at every k-point. None of the orders that were searched is one."]}}